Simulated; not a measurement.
{"formula": "Cu2GaTe2Se", "space_group": "Cc", "property": "orbital make-up of the electronic states", "method": {"name": "r²SCAN+rVV10, with Löwdin's projections of the states", "program": "our DFT code", "known_error": "In our tests on 61 crystals, our DFT code and VASP agreed within 0.05 eV on a centre and 1 point on a share nine times in ten, but another choice of orbitals often changes a share by 10 to 60% of itself, and typically moves a centre by 0.1 eV, or by 0.3 for an early metal's d and 0.7 for a metal's p."}, "notes": ["Our DFT code projects the states on free atoms' orbitals, made orthogonal by Löwdin's method, and our own script averages over energy, so counts and shares are approximate.", "A shell's centre is the mean energy of the middle 80% of its filled states, over all its element's atoms, and its marks are the means around their 10% and 90% points. Its count includes its share of the bonds, so a formally empty shell has one too.", "Energies are from the Fermi level, and states are counted down to −12 eV, or −17 for Ga 4s, Ga 4p, Te 5s, Te 5p and Se 4p. A shell may have gaps between its marks, so its centre is a mean and needn't be a level. Weight in a distant band can pull a mark far out, and the centre too.", "Densities of states are of both spins, and are converged to about 5%, except beside narrow peaks and in dips. Those at the Fermi level are averaged over about 0.1 eV, so beside a steep edge they take in its tail.", "The rest of the states lies in shells that aren't named, such as most elements' outer s, or in no orbital, as between the atoms. Most metals' empty p shells aren't projected on, so their neighbours' counts and shares take in part of that weight.", "These states are calculated without spin–orbit coupling, which would split Se 4p and Te 5p."], "structure": {"cell": {"a": 7.142, "b": 12.359, "c": 7.008, "beta": 109.81}, "sites": [["Cu", "4a", 0, 0.0836, 0], ["Cu", "4a", 0.02, 0.261, 0.499], ["Ga", "4a", 0.0145, 0.4209, 0.0066], ["Te", "4a", 0.1268, 0.085, 0.3821], ["Te", "4a", 0.1428, 0.2462, 0.8811], ["Se", "4a", 0.1427, 0.4184, 0.3823]], "relaxed_in": "r²SCAN+rVV10", "starting_structure": "a calculated one from the Open Quantum Materials Database"}, "values": {"filled_shells": {"Cu 3d": {"electrons_per_atom": 9.7, "centre_eV": -2.51, "lower_mark_eV": -3.7, "upper_mark_eV": -1.2}, "Ga 4s": {"electrons_per_atom": 1.1, "centre_eV": -7.25, "lower_mark_eV": -12.9, "upper_mark_eV": -3.2}, "Ga 4p": {"electrons_per_atom": 1.8, "centre_eV": null, "lower_mark_eV": null, "upper_mark_eV": -1.4}, "Te 5s": {"electrons_per_atom": 1.8, "centre_eV": -11.51, "lower_mark_eV": -12.1, "upper_mark_eV": -7.3}, "Te 5p": {"electrons_per_atom": 4.5, "centre_eV": -3.01, "lower_mark_eV": -5.4, "upper_mark_eV": -0.6}, "Se 4p": {"electrons_per_atom": 4.6, "centre_eV": -3.81, "lower_mark_eV": -6.3, "upper_mark_eV": -1.2}}, "states_at_the_fermi_level_per_eV_per_atom": 0.42, "mean_states_per_eV_per_atom_in_ranges_from_the_fermi_level": {"−1.5 to 0 eV": 0.69, "−0.3 to 0 eV": 0.44, "0 to 0.3 eV": 0.39, "0 to 1.5 eV": 0.11}, "shares_at_the_fermi_level_percent": {"Te 5p": 56, "Cu 3d": 28, "Se 4p": 8, "Ga 4p": 2, "Te 5s": 1, "Ga 4s": 1, "the rest": 4}, "states_at_the_fermi_level_per_eV_per_atom_of_its_element": {"Cu 3d": 0.36, "Ga 4s": 0.016, "Ga 4p": 0.057, "Te 5s": 0.01, "Te 5p": 0.7, "Se 4p": 0.2}}, "ground_state": {"method": "r²SCAN+rVV10", "program": "our DFT code", "energy_above_hull_meV_per_atom": 15, "magnetic_order": "none"}, "notes_on_the_results": {"notes": ["Part of Ga 4p lies far down, among the s bands, which pull its lower mark down to −13.0 eV, and can pull its centre too, which comes out at −5.46 eV, so neither is given as a value.", "Within 1.5 eV of the Fermi level the density of states, per eV and atom and averaged over about 0.1 eV, is highest (0.96) at the lower end of that range. Unaveraged, it is under 0.002, as in a gap or a very light band, from about +0.73 to +1.53 eV."]}, "run_times": {"this_property": ["Our DFT code, r²SCAN+rVV10 single point with density of states (12 atoms, 6×6×6 k-mesh, 1,210-point k-mesh for the density of states): 95 s on 16 vCPUs (AMD EPYC)."]}}